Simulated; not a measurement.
{"formula": "La3MnFeS7", "space_group": "P6_3", "property": "electronic permittivity and Born charges", "method": {"name": "HSE06 perturbation theory, with the ions held, on the structure from r²SCAN, in its magnetic order", "program": "dft", "known_error": "In our tests of HSE06 on 15 magnetic insulators, beside four in which it gave no value or didn't finish, the electronic permittivity was typically 6% from the measured one, and no crystal's mean error was much over 10%, except in two compounds of Eu, whose values were 20 and 51% too high."}, "notes": ["The indices and the reflectance, at normal incidence, hold well below the gap and above the vibrations, and the polarisability is by Clausius and Mossotti's relation. A single permittivity is a mean over directions, and the single index and the reflectance follow from the mean electronic permittivity. The principal indices are listed lowest first, and the birefringence is their spread.", "Tensors have x along a and y in the plane of a and b, and a Born tensor is that of the atom at its site's listed position, with a row for each direction of the field. An element's sites are numbered in the structure's order.", "The structure's stability wasn't tested in HSE06.", "The remaining notes are on the crystal's structure and ground state.", "r²SCAN can choose the wrong magnetic order, or give one to a crystal that really has none."], "caution": "Some of these results are doubtful; see the notes after them.", "structure": {"cell": {"a": 10.28, "c": 6}, "sites": [["La", "6c", 0.1396, 0.3755, 0], ["Mn", "2a", 0, 0, 0.2261], ["Fe", "2b", "1/3", "2/3", 0.5844], ["S", "2b", "1/3", "2/3", 0.2129], ["S", "6c", 0.0871, 0.2335, 0.4689], ["S", "6c", 0.1012, 0.5828, 0.7249]], "relaxed_in": "r²SCAN", "starting_structure": "a calculated one from the Materials Project"}, "values": {"electronic_permittivity": 6.72, "refractive_index": 2.59, "principal_refractive_indices": [2.588, 2.588, 2.601], "birefringence": 0.013, "reflectance_below_the_gap": 0.197, "electronic_polarisability_Å3_per_formula_unit": 43.0, "electronic_permittivity_tensor": [[6.7, 0, 0], [0, 6.7, 0], [0, 0, 6.77]], "born_charges_e": [{"site": "La", "mean": 4.23, "tensor": [[3.61, -0.1, -0.39], [-0.02, 5.23, -0.58], [-0.25, -0.05, 3.85]]}, {"site": "Mn", "mean": 2.24, "tensor": [[1.99, -0.06, 0], [0.06, 1.99, 0], [0, 0, 2.73]]}, {"site": "Fe", "mean": 2.44, "tensor": [[2.26, 0.08, 0], [-0.08, 2.26, 0], [0, 0, 2.8]]}, {"site": "S1", "mean": -2.43, "tensor": [[-2.09, -0.03, 0], [0.03, -2.09, 0], [0, 0, -3.11]]}, {"site": "S2", "mean": -2.66, "tensor": [[-2.85, -0.03, -0.09], [-0.19, -2.28, 0.14], [-0.02, 0.13, -2.84]]}, {"site": "S3", "mean": -2.32, "tensor": [[-2.87, 0.06, 0], [0.14, -2.27, 0.27], [-0.18, 0.23, -1.82]]}]}, "ground_state": {"method": "r²SCAN", "program": "dft", "energy_above_hull_meV_per_atom": 0, "magnetic_order": "antiferromagnetic"}, "notes_on_the_results": {"notes": ["Where the gap without exact exchange is narrow or closed, as it is here, HSE06's electronic permittivity can be far off.", "The remaining notes are on the crystal's structure and ground state.", "Without a U, the gap in r²SCAN of a compound with moments on an open d shell can be several times too narrow."]}, "run_times": {"this_property": ["HSE06 single point (24 atoms, 36 k-points, spin-polarised): 2.5 min on 16 vCPUs (AMD EPYC).", "HSE06 DFPT permittivity and Born charges with their ground state (24 atoms, 36 k-points, further k-points of its own for the field's response, spin-polarised): 16 min on 32 vCPUs (AMD EPYC).", "Together these used 9.4 vCPU-hours."]}}